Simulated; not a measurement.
{"formula": "CaGa2O(BO3)2", "space_group": "R32", "property": "lattice thermal conductivity", "of": {"temperature_K": 300}, "method": {"name": "harmonic phonons by finite displacements in r²SCAN", "program": "Our DFT code for the forces and phonopy 4.13 for the interpolation, with our own scripts for the force constants and sums", "known_error": "In our tests of r²SCAN, 11 of 136 crystals with a measured structure had an imaginary mode, and in 7 crystals whose lowest mode was at 20i to 73i cm⁻¹, VASP's lay within 9 cm⁻¹ of it."}, "notes": ["The remaining notes are on the crystal's structure and ground state.", "The gap in r²SCAN is typically 20 to 30% too narrow, by our tests."], "caution": "Some of these results are doubtful; see the notes after them.", "values": {"conductivity_W_per_m_K": null}, "structure": {"cell": {"a": 4.85, "c": 24.282}, "sites": [["Ca", "3a", 0, 0, 0], ["Ga", "6c", 0, 0, 0.4282], ["B", "6c", 0, 0, 0.2688], ["O", "3b", 0, 0, 0.5], ["O", "18f", 0.0198, 0.2923, 0.2708]], "relaxed_in": "r²SCAN", "starting_structure": "a calculated one, made by putting other elements into a structure from the Materials Project or the Crystallography Open Database and relaxing it with the learned potential PET-OMat"}, "ground_state": {"method": "r²SCAN", "program": "our DFT code", "energy_above_hull_meV_per_atom": 47, "magnetic_order": "none"}, "notes_on_the_results": {"notes": ["No conductivity was calculated, since the Boltzmann equation needs every phonon to be real.", "There are imaginary modes at 4 of the 4 wavevectors that were calculated. The lowest calculated mode is 57i cm⁻¹ at Γ. It has 89% of its kinetic energy on O. O moves furthest. So the crystal would distort at 0 K, unless zero-point motion prevents it. Heat can make such a structure stable, which harmonic phonons can't show."]}, "run_times": {"this_property": ["Our DFT code, r²SCAN single point, 15 runs (12 atoms, 128 k-points): 11 to 21 s each on 4 vCPUs (AMD EPYC), summing to 4.4 min.", "Our DFT code, r²SCAN single point, 44 runs (24 atoms, 64 k-points): 9 to 16 s each on 16 vCPUs (AMD EPYC), summing to 9.0 min.", "Our DFT code, r²SCAN DFPT permittivity and Born charges with their ground state (12 atoms, 64 k-points, further k-points of its own for the field's response): 9 s on 16 vCPUs (AMD EPYC).", "phonopy, phonon spectrum and thermal properties from given force constants (12 atoms): 4 s on 4 vCPUs (AMD EPYC).", "phonopy, phonon density of states from given force constants (12 atoms): 3 s on 4 vCPUs (AMD EPYC).", "Together these used 2.8 vCPU-hours."]}}